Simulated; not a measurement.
{"formula": "Y6ZnSb2", "space_group": "P-62m", "property": "electric field gradients and quadrupole couplings", "method": {"name": "r²SCAN+rVV10", "program": "dft", "known_error": "In our tests on 74 crystals, none a known magnet or with a U, 83 quadrupole couplings lay typically 10% from the measured ones, but small ones can be far off, and in four salts with nearly degenerate d orbitals Fe's Mössbauer splittings were mostly 1.6 to 3 times too large."}, "notes": ["The gradients are for atoms at rest. Vzz is the tensor's principal value of largest size. A coupling is the size of eQVzz/h, for the isotope's tabulated quadrupole moment Q (Stone, IAEA, INDC(NDS)-0833, 2021). A site's number counts its element's sites in the structure's order.", "Spin–orbit coupling is left out, which can move the gradients at and beside Sb. In our tests it moved some heavy elements' by next to nothing, and Bi's in Bi₂Se₃ by over half.", "The gradients are those of the magnetic state, whose order, uneven filling of the orbitals or slight distortion can give a site a gradient or an asymmetry that the structure's symmetry forbids. Where it makes a site's atoms differ, the largest is given. An NQR line leaves out the hyperfine field of that order, which would split it.", "The remaining notes are on the crystal's structure and ground state.", "r²SCAN+rVV10 can give a metal moments that are too large, or that the real one lacks, and can choose the wrong order."], "caution": "Some of these results are doubtful; see the notes after them.", "values": {"sites": {"Y1": {"Vzz_1e21_V_per_m2": -2.62, "asymmetry": 0.29}, "Y2": {"Vzz_1e21_V_per_m2": 2.58, "asymmetry": 0.93}, "Zn": {"Vzz_1e21_V_per_m2": -2.4, "asymmetry": 0.0, "isotope": "67Zn", "quadrupole_coupling_size_MHz": 7.07, "highest_NQR_line_MHz": 2.12}, "Sb": {"Vzz_1e21_V_per_m2": -0.65, "asymmetry": 0.0, "Vzz_axis": "along c", "isotope": "121Sb", "quadrupole_coupling_size_MHz": 8.47, "highest_NQR_line_MHz": 2.54}}}, "structure": {"cell": {"a": 8.203, "c": 4.271}, "sites": [["Y", "3f", 0.4104, 0, 0], ["Y", "3g", 0.7572, 0, 0.5], ["Zn", "1a", 0, 0, 0], ["Sb", "2d", "1/3", "2/3", 0.5]], "relaxed_in": "r²SCAN+rVV10", "starting_structure": "a calculated one from the Alexandria database"}, "ground_state": {"method": "r²SCAN+rVV10", "program": "dft", "energy_above_hull_meV_per_atom": 0, "magnetic_order": "ferromagnetic"}, "notes_on_the_results": {"notes": ["By Löwdin's projections, Sb's p orbital along the axis of Vzz holds 1.32 electrons, and the two across it 1.32 each on average. These counts move charge from anions to cations, so they compare only between sites with like neighbours, and to about 0.03 electron. In our tests an imbalance of under 0.2 electron followed the gradient poorly.", "At Y1, Y2 and Zn, a coarser mesh of k-points may change the gradient by up to a quarter, or by 0.04 × 10²¹ V/m² where it is small.", "Where the asymmetry is near 1, Vzz's sign and axis say little."]}, "run_times": {"this_property": ["r²SCAN+rVV10 single point with electric field gradients, 2 runs (9 atoms, spin-polarised): 63 s (960 k-points) and 75 s (1,900 k-points) on 16 vCPUs (AMD EPYC).", "r²SCAN+rVV10 single point (9 atoms, 432 k-points, spin-polarised): 48 s on 16 vCPUs (AMD EPYC).", "Together these used 50 vCPU-minutes."]}}